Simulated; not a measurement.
{"formula": "KAgPo", "space_group": "P4/nmm", "property": "electric field gradients and quadrupole couplings", "method": {"name": "r²SCAN+rVV10", "program": "dft", "known_error": "In our tests on 74 crystals, 83 quadrupole couplings of various elements lay typically 10% from the measured ones, and within 25% four times in five, though small ones can be far off."}, "notes": ["The gradients are for atoms at rest. Vzz is the tensor's principal value of largest size. A coupling is the size of eQVzz/h, for the isotope's tabulated quadrupole moment Q (Stone, IAEA, INDC(NDS)-0833, 2021).", "Spin–orbit coupling is left out, which can move the gradients at and beside Po. In our tests it moved some heavy elements' by next to nothing, and Bi's in Bi₂Se₃ by over half.", "We haven't compared a gradient at Po with measurement, so the known error doesn't cover it.", "The remaining notes are on the crystal's structure and ground state.", "Nearly all the compounds of Po from which the hull is built are copies of like elements' compounds, so a missing competing phase is likelier than usual.", "Without spin–orbit coupling, the gap in r²SCAN+rVV10 of a compound of Pb, Bi or Po can be far wider than the real one, as it is in PbTe and Bi₂Te₃.", "With spin–orbit coupling a gap in r²SCAN+rVV10 is usually too narrow, so it needn't be nearer the real one than the gap without."], "structure": {"origin_choice": 2, "cell": {"a": 4.891, "c": 7.971}, "sites": [["K", "2c", 0.25, 0.25, 0.3231], ["Ag", "2a", 0.75, 0.25, 0], ["Po", "2c", 0.25, 0.25, 0.7819]], "relaxed_in": "r²SCAN+rVV10", "starting_structure": "a guess, made by putting other elements into another crystal's structure, with its cell estimated from like compounds, by learned potentials and a fit to DFT's volumes"}, "values": {"sites": {"K": {"Vzz_1e21_V_per_m2": 0.39, "asymmetry": 0.0, "Vzz_axis": "along c (towards a neighbouring Po)", "isotope": "39K", "quadrupole_coupling_size_MHz": 0.567, "highest_NQR_line_MHz": 0.283}, "Ag": {"Vzz_1e21_V_per_m2": 0.2, "asymmetry": 0.0}, "Po": {"Vzz_1e21_V_per_m2": 9.93, "asymmetry": 0.0}}}, "ground_state": {"method": "r²SCAN+rVV10", "program": "dft", "energy_above_hull_meV_per_atom": 7, "magnetic_order": "none"}, "run_times": {"this_property": ["r²SCAN+rVV10 single point with electric field gradients (6 atoms, 192 k-points): 9 s on 4 vCPUs (AMD EPYC)."]}}